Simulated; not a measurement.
{"material": "amorphous SiO₂/largely crystalline HfO₂ with an oxide layer of 75% Ge and 25% Ta", "family": "dipole layers between amorphous silica and largely crystalline hafnia", "design": {"dopant": "Ta", "codopant": "Ge", "share": 75}, "added_cations_1e14_per_cm2": {"Ge": 5.44, "Ta": 1.81}, "method": "Learned potentials made this structure. NEP89 quenched the two films, and PET-MAD relaxed them, and then, with every mass set to 25 u, melted the middle of the stack at 5000 K, held it at 3200 K for 4.5 ps, cooled it to 1400 K in 9 ps and then to 100 K, and relaxed it. r²SCAN at 500 eV (PAW, Γ point, dipole correction) then relaxed it for up to 12 steps, towards 0.12 eV/Å. Atoms tagged 0 stayed where the potentials put them, and those tagged 2 moved as one body. The undoped stacks' and crystalline oxides' values were calculated beforehand in the DFT code, with the same PAW files. A threshold shift is the vacuum step of a blank, which is the same stack with a layer of HfO₂, less this stack's.", "check_against_measurements": "This method missed its check: for six elements, differences between mean shifts were 0.32 V off, where 0.25 was allowed and predicting no change gives 0.44. That supports a large change's direction, and not its size. The other quantities are unchecked. No measured shift was compared for Ge.", "limits": "There is no silicon channel, gate metal or fixed charge, and the layer was put at the interface by hand. The potentials have no explicit long-range electrostatics. PET-MAD's energies favour large dipoles more than r²SCAN's do, so it probably exaggerates differences between layers. The slab's free faces can set its gap. The melt's height is fixed by an assumed volume for each oxide, which the added thickness mostly repeats.", "note": "This is one small glass. Its step scatters from glass to glass by 0.6 to 1.2 V, depending on the layer, so only the mean of many is a prediction. A state's shares are as the DFT code divides it among the atoms, and another division would give other shares.", "zero_of_the_shifts": "The blank only adds HfO₂ to HfO₂, which should shift nothing, yet its vacuum step lies 0.26 ± 0.05 V from that of the stack with no layer, for an unknown cause. So the zero of these shifts is unsure by about that much, and those from the blank were mostly more negative than the measured ones. This layer's mean shift is negative from the blank and positive from the stack with no layer, so the calculation doesn't show which way it moves a threshold.", "threshold_shift_of_all_cells_V": {"mean": -0.209, "standard_error": 0.072, "cells": 126, "mean_from_the_stack_with_no_layer": 0.06}, "r2SCAN": {"vacuum_step_hafnia_less_silica_eV": -1.372, "slab_gap_eV": 3.898, "highest_filled_state_shares": {"O": 0.95, "Si": 0.0, "Hf": 0.05, "Ge": 0.0, "Ta": 0.0}, "lowest_empty_state_shares": {"O": 0.56, "Si": 0.04, "Hf": 0.06, "Ge": 0.25, "Ta": 0.09}, "threshold_shift_V": -0.308, "largest_force_left_eV_per_angstrom": 0.062, "dopants": {"Ge": {"effective_coordination_number": 4.03, "oxygen_bond_angstrom": 1.767, "share_of_its_oxygens_on_Si": 0.38, "share_of_its_oxygens_on_Hf": 0.52}, "Ta": {"effective_coordination_number": 4.96, "oxygen_bond_angstrom": 1.934, "share_of_its_oxygens_on_Si": 0.2, "share_of_its_oxygens_on_Hf": 0.7}}, "Si_O_Si_bridges": 42, "oxygens_on_one_Si": 12, "O_O_bonds": 0}, "structure_from_the_learned_potentials": {"cell_angstrom": [10.5, 10.5, 29.0], "elements": "O O Si O O Si O Si Si O O O Si O O O O O O O O O O Si O O O O O Si Si O Si Si O O O O Si O O O O Si Si O Si Si Si O O Si Si O Si O O O Si O O O Si O Si O O Si O O O Si O O Hf O O O Hf O Hf O O O O O O Hf O O Hf O O O O O Hf O Hf O Hf O Hf O Hf Hf O Hf Hf Hf O Hf O O Hf O O Hf O Hf O Hf O O O O O O O O Hf Hf O Hf O O O O Hf O Hf O O O O O O O O O O Ge O O O Ge O Ge O Ge Ta Ge Ge O O O O O Ta", "tags": "1011100100000111101111000110011001011110001000101000001011010010000110101212212112111221121111211222112222122221212121221122122111121112222112121111111111111111111111111", "positions_angstrom": [[7.185, 8.856, 11.324], [4.267, 9.809, 8.659], [3.566, 4.987, 13.211], [0.586, 4.706, 11.535], [2.259, 2.63, 11.971], [1.011, 0.326, 6.612], [6.202, 9.382, 6.738], [10.203, 10.095, 11.691], [4.406, 6.244, 7.08], [1.91, 1.123, 5.51], [3.037, 5.492, 7.471], [6.726, 3.792, 5.051], [10.164, 8.204, 6.499], [1.195, 6.518, 9.827], [0.609, 0.781, 11.074], [2.782, 0.162, 12.45], [8.538, 3.29, 11.388], [7.624, 4.59, 7.469], [2.666, 9.148, 10.378], [7.056, 1.142, 10.923], [5.022, 4.301, 13.507], [2.867, 1.164, 9.913], [8.337, 10.475, 7.729], [10.288, 6.881, 9.04], [7.386, 8.302, 8.778], [2.033, 4.105, 9.293], [9.374, 9.61, 10.386], [5.408, 3.419, 7.332], [9.9, 5.67, 8.034], [3.619, 9.496, 11.672], [6.567, 10.32, 11.789], [10.489, 1.35, 7.317], [3.357, 1.663, 6.037], [1.809, 5.172, 10.518], [8.288, 2.269, 6.397], [3.621, 6.28, 14.153], [3.098, 5.275, 11.623], [2.301, 4.197, 13.948], [8.238, 8.451, 10.175], [9.252, 4.658, 5.547], [2.946, 2.609, 7.318], [0.332, 9.541, 5.886], [5.021, 10.193, 11.346], [2.288, 4.052, 7.646], [7.985, 3.82, 6.079], [8.599, 2.178, 9.033], [7.632, 2.517, 10.283], [4.647, 9.438, 7.118], [2.823, 10.23, 9.155], [0.233, 6.815, 5.864], [1.908, 10.267, 7.836], [6.268, 4.406, 8.322], [8.918, 1.454, 7.635], [4.84, 5.424, 5.715], [5.96, 3.524, 14.654], [10.433, 8.205, 8.113], [3.889, 8.198, 12.556], [6.527, 3.624, 9.728], [7.622, 9.087, 7.392], [9.119, 7.075, 10.17], [4.16, 0.255, 6.265], [5.475, 5.844, 8.289], [2.132, 1.182, 11.354], [4.175, 7.852, 6.871], [10.364, 5.351, 6.502], [8.543, 8.26, 6.339], [1.026, 4.237, 6.645], [3.802, 7.847, 14.118], [6.351, 7.203, 17.694], [4.233, 2.712, 5.121], [9.404, 0.257, 12.904], [5.255, 3.833, 5.736], [2.95, 2.213, 19.424], [6.377, 0.852, 23.889], [9.245, 1.019, 18.337], [6.38, 4.352, 23.899], [1.126, 0.85, 23.89], [7.214, 4.804, 18.874], [2.421, 9.592, 23.52], [1.966, 4.604, 19.265], [0.414, 5.999, 19.592], [9.147, 2.6, 22.13], [8.169, 2.787, 18.016], [0.145, 0.868, 20.088], [8.549, 5.418, 13.256], [8.818, 7.852, 23.942], [6.425, 6.098, 21.937], [0.086, 2.371, 15.86], [9.199, 1.041, 16.068], [6.422, 9.602, 21.932], [6.189, 6.355, 19.689], [7.932, 1.182, 19.913], [3.704, 0.636, 16.848], [5.81, 9.876, 18.314], [6.426, 2.608, 21.935], [7.444, 7.766, 20.13], [3.832, 4.096, 18.674], [1.174, 6.096, 21.937], [2.424, 2.596, 23.523], [6.378, 7.853, 23.89], [7.147, 9.7, 19.893], [9.655, 5.634, 18.143], [7.673, 9.598, 23.516], [3.894, 9.594, 22.13], [10.26, 0.85, 22.416], [7.674, 2.598, 23.52], [10.209, 3.026, 13.644], [7.674, 6.099, 23.522], [2.422, 6.094, 23.525], [10.259, 7.849, 22.416], [3.567, 7.846, 23.947], [6.73, 2.824, 19.627], [3.572, 4.344, 23.949], [3.21, 3.633, 16.795], [5.008, 7.846, 22.419], [4.779, 7.88, 20.196], [3.896, 6.096, 22.136], [2.078, 9.915, 16.263], [1.126, 7.846, 23.892], [10.263, 4.349, 22.42], [5.205, 4.317, 20.288], [4.198, 0.683, 18.905], [8.818, 0.846, 23.941], [9.145, 9.6, 22.124], [8.896, 8.243, 13.964], [3.566, 0.841, 23.943], [1.176, 2.606, 21.936], [5.462, 0.848, 20.376], [0.882, 10.02, 17.769], [0.405, 2.323, 17.846], [8.422, 10.139, 14.549], [5.013, 4.348, 22.424], [7.278, 9.462, 16.061], [1.07, 2.77, 19.778], [10.243, 4.213, 20.353], [3.899, 2.598, 22.136], [1.172, 9.597, 21.933], [8.822, 4.347, 23.943], [5.008, 0.846, 22.417], [8.799, 9.663, 18.721], [0.936, 9.398, 19.701], [1.129, 4.349, 23.898], [10.324, 7.835, 20.333], [9.146, 6.099, 22.133], [2.404, 8.541, 14.673], [6.569, 4.261, 15.961], [0.28, 9.664, 15.158], [9.544, 3.996, 15.982], [4.229, 6.076, 18.57], [1.946, 1.476, 15.373], [6.826, 10.447, 13.374], [0.582, 8.391, 13.992], [1.83, 7.462, 19.017], [7.273, 2.897, 13.864], [5.265, 2.512, 18.333], [9.073, 6.562, 14.482], [4.989, 2.24, 15.018], [3.546, 7.764, 18.896], [8.271, 6.318, 15.97], [1.129, 3.644, 12.785], [8.231, 4.745, 17.141], [8.578, 3.697, 13.053], [3.535, 2.178, 15.954], [5.025, 8.341, 15.01], [2.942, 9.71, 19.525], [3.705, 8.553, 17.271], [0.597, 8.834, 12.307], [0.358, 6.683, 14.399], [5.796, 8.646, 16.773]]}, "structure_after_r2SCAN": {"cell_angstrom": [10.5, 10.5, 29.0], "elements": "O O Si O O Si O Si Si O O O Si O O O O O O O O O O Si O O O O O Si Si O Si Si O O O O Si O O O O Si Si O Si Si Si O O Si Si O Si O O O Si O O O Si O Si O O Si O O O Si O O Hf O O O Hf O Hf O O O O O O Hf O O Hf O O O O O Hf O Hf O Hf O Hf O Hf Hf O Hf Hf Hf O Hf O O Hf O O Hf O Hf O Hf O O O O O O O O Hf Hf O Hf O O O O Hf O Hf O O O O O O O O O O Ge O O O Ge O Ge O Ge Ta Ge Ge O O O O O Ta", "tags": "1011100100000111101111000110011001011110001000101000001011010010000110101212212112111221121111211222112222122221212121221122122111121112222112121111111111111111111111111", "positions_angstrom": [[7.083, 8.801, 11.299], [4.267, 9.809, 8.659], [3.126, 5.071, 13.219], [0.32, 4.623, 11.338], [1.989, 2.621, 12.04], [1.011, 0.326, 6.612], [6.202, 9.382, 6.738], [9.952, 10.165, 11.686], [4.406, 6.244, 7.08], [1.91, 1.123, 5.51], [3.037, 5.492, 7.471], [6.726, 3.792, 5.051], [10.164, 8.204, 6.499], [1.175, 6.529, 9.803], [0.429, 0.809, 11.108], [2.621, 0.147, 12.425], [8.293, 3.091, 11.445], [7.624, 4.59, 7.469], [2.48, 9.145, 10.296], [6.806, 1.018, 10.716], [4.571, 4.369, 13.382], [2.761, 1.166, 9.948], [8.337, 10.475, 7.729], [10.288, 6.881, 9.04], [7.386, 8.302, 8.778], [1.972, 4.081, 9.272], [9.212, 9.69, 10.326], [5.408, 3.419, 7.332], [9.9, 5.67, 8.034], [3.356, 9.413, 11.65], [6.349, 10.235, 11.665], [10.489, 1.35, 7.317], [3.357, 1.663, 6.037], [1.637, 5.133, 10.472], [8.288, 2.269, 6.397], [3.197, 6.306, 14.257], [2.801, 5.336, 11.628], [1.818, 4.294, 13.874], [8.186, 8.442, 10.178], [9.252, 4.658, 5.547], [2.946, 2.609, 7.318], [0.332, 9.541, 5.886], [4.814, 9.94, 11.291], [2.288, 4.052, 7.646], [7.985, 3.82, 6.079], [8.599, 2.178, 9.033], [7.501, 2.404, 10.216], [4.647, 9.438, 7.118], [2.81, 10.249, 9.149], [0.233, 6.815, 5.864], [1.908, 10.267, 7.836], [6.268, 4.406, 8.322], [8.918, 1.454, 7.635], [4.84, 5.424, 5.715], [5.379, 3.541, 14.541], [10.433, 8.205, 8.113], [3.357, 8.101, 12.54], [6.464, 3.581, 9.698], [7.622, 9.087, 7.392], [9.124, 7.104, 10.174], [4.16, 0.255, 6.265], [5.475, 5.844, 8.289], [1.96, 1.187, 11.362], [4.175, 7.852, 6.871], [10.364, 5.351, 6.502], [8.543, 8.26, 6.339], [1.026, 4.237, 6.645], [3.182, 7.887, 14.118], [5.548, 7.341, 17.506], [4.233, 2.712, 5.121], [9.072, 0.302, 12.857], [5.255, 3.833, 5.736], [2.094, 2.401, 19.225], [5.386, 1.053, 23.692], [8.426, 1.232, 18.17], [5.389, 4.552, 23.702], [0.134, 1.051, 23.693], [6.379, 4.98, 18.734], [1.43, 9.793, 23.324], [1.117, 4.804, 19.105], [-0.446, 6.194, 19.42], [8.156, 2.8, 21.933], [7.317, 2.958, 17.834], [-0.744, 1.102, 19.925], [7.993, 5.416, 13.074], [7.827, 8.052, 23.745], [5.434, 6.299, 21.74], [-0.555, 2.577, 15.768], [8.593, 1.193, 15.912], [5.43, 9.802, 21.735], [5.296, 6.522, 19.497], [7.055, 1.389, 19.73], [2.989, 0.768, 16.66], [5.075, 10.086, 18.164], [5.435, 2.809, 21.738], [6.521, 7.96, 19.952], [2.948, 4.246, 18.439], [0.182, 6.297, 21.74], [1.432, 2.796, 23.326], [5.386, 8.054, 23.694], [6.341, 9.909, 19.793], [8.844, 5.809, 17.936], [6.682, 9.799, 23.319], [2.902, 9.795, 21.933], [9.268, 1.05, 22.219], [6.683, 2.798, 23.323], [9.781, 3.161, 13.61], [6.683, 6.299, 23.325], [1.431, 6.294, 23.328], [9.268, 8.049, 22.219], [2.576, 8.046, 23.75], [5.825, 3.009, 19.443], [2.58, 4.545, 23.752], [2.319, 3.679, 16.583], [4.017, 8.047, 22.222], [3.833, 8.028, 20.003], [2.905, 6.297, 21.94], [1.362, 10.005, 16.156], [0.134, 8.046, 23.695], [9.271, 4.55, 22.223], [4.282, 4.513, 20.075], [3.306, 0.829, 18.73], [7.827, 1.047, 23.744], [8.154, 9.801, 21.927], [8.418, 8.235, 13.81], [2.575, 1.041, 23.746], [0.185, 2.806, 21.739], [4.557, 1.046, 20.194], [0.091, 10.31, 17.57], [-0.442, 2.563, 17.753], [8.008, 10.174, 14.49], [4.022, 4.549, 22.227], [6.746, 9.517, 15.96], [0.228, 2.987, 19.644], [9.348, 4.417, 20.162], [2.907, 2.799, 21.939], [0.181, 9.798, 21.736], [7.83, 4.548, 23.746], [4.016, 1.047, 22.22], [8.104, 9.86, 18.7], [-0.016, 9.609, 19.494], [0.138, 4.549, 23.701], [9.426, 8.003, 20.147], [8.155, 6.3, 21.936], [1.744, 8.506, 14.627], [5.826, 4.329, 15.864], [-0.387, 9.6, 15.096], [8.726, 4.1, 15.789], [3.355, 6.233, 18.304], [1.224, 1.542, 15.168], [6.496, 10.492, 13.244], [-0.037, 8.31, 13.935], [0.934, 7.675, 18.784], [6.739, 2.922, 13.824], [4.406, 2.69, 18.129], [8.441, 6.541, 14.354], [4.32, 2.316, 14.865], [2.662, 7.877, 18.669], [7.453, 6.408, 15.738], [0.727, 3.623, 12.686], [7.429, 4.87, 16.994], [8.089, 3.688, 13.036], [2.811, 2.273, 15.718], [4.336, 8.629, 14.928], [1.994, 9.972, 19.38], [2.928, 8.776, 17.156], [0.246, 8.85, 12.301], [-0.264, 6.606, 14.38], [5.167, 8.87, 16.645]]}, "run_times": ["melt and quench of 2 cells with the learned potential PET-MAD, 64 runs (169 atoms): 2,138 to 6,758 s each on 4 vCPUs (AMD EPYC, Intel Xeon).", "r²SCAN relaxation, 127 runs (169 atoms): 109 to 902 s each on 16 vCPUs (AMD EPYC, Intel Xeon).", "HSE06 single point, 4 runs (169 atoms): 449 to 876 s each on 16 vCPUs (AMD EPYC, Intel Xeon)."]}